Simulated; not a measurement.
{"formula": "Ti5TaSb2", "space_group": "P-4m2", "property": "magnetic moments under pressure", "method": {"name": "r²SCAN, from cells of slightly less and more volume with the shape and atoms relaxed, at 0 K", "program": "dft", "known_error": "In our tests of r²SCAN on three strongly magnetic metals, the net moment's fall with pressure was within 12% of the measured one in two of them, but three times too small in YFe₂, and in 29 crystals whose d ln m/d ln V was 1 or more, another meta-GGA found no magnetic order in half, and typically differed by a factor of two in the rest."}, "notes": ["The values leave out spin–orbit coupling.", "The remaining notes are on the crystal's structure and ground state.", "r²SCAN can give a metal moments that are too large, or that the real one lacks, and can choose the wrong order."], "values": {"log_moment_slope_with_log_volume": 1.32, "hydrostatic_bulk_modulus_GPa": 131}, "structure": {"cell": {"a": 5.226, "c": 5.243}, "sites": [["Ti", "1a", 0, 0, 0], ["Ti", "4k", 0.2466, 0.5, 0.2608], ["Ta", "1d", 0, 0, 0.5], ["Sb", "2g", 0, 0.5, 0.7581]], "relaxed_in": "r²SCAN", "starting_structure": "a calculated one from the Open Quantum Materials Database"}, "ground_state": {"method": "r²SCAN", "program": "dft", "energy_above_hull_meV_per_atom": 41, "magnetic_order": "ferromagnetic"}, "notes_on_the_results": {"notes": ["With 2% less and more volume (steps of 0.02 in ln V), and the shape and atoms relaxed, in the same magnetic order, the pressure changes by +2.73 and −2.52 GPa, which is a bulk modulus of 131 GPa. Each 1% of volume changes a by 0.34% and c by 0.31%.", "The integral of the spin density's size, which is 0.59 μB per atom, changes by −2.74% when squeezed and by +2.53% when stretched, so d ln m/d ln V is 1.32. The net moment changes by −0.078 and +0.063 μB per formula unit."]}, "run_times": {"this_property": ["r²SCAN relaxation in a fixed cell, 5 runs (8 atoms, 588 k-points, spin-polarised): from 19 s (2 steps) to 31 s (4 steps) on 16 vCPUs (AMD EPYC), summing to 2.2 min."]}}